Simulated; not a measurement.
{"formula": "Sr4Au5Zn2", "space_group": "P2/m", "property": "relaxed structure and formation energy", "method": {"name": "r²SCAN", "program": "dft", "known_error": "On alloys and other crystals with few anions or none in our tests, it missed measured formation enthalpies by 0.05 eV per atom and volumes by 1.5% on average. Its competing phases and elements may have used any of our builds. Put on one zero, their energies agreed within 0.13 meV per atom in nine of ten, but about one magnetic run in fifty ended in another state."}, "notes": ["A learned potential took the relaxation's first steps, and DFT finished it. No distortion of lower symmetry was looked for, except any that an order of spins or orbitals brings, so the crystal may be unstable against one.", "The values with spin–orbit coupling rest on a further run, with no atom moved. All the others leave it out.", "The hull is built from a list of measured and predicted phases of these elements, in the same method. Most of those were relaxed by a learned potential and then loosely by DFT, which in a few left the potential's cell as it was.", "In our tests the cohesive energies of 22 transition metals missed by 0.4 eV per atom on average, and a compound carries its elements' errors in proportion.", "The states at the Fermi level are averaged over about 0.1 eV.", "A label such as Sr1 counts that element's sites, in the structure's order.", "The formation energy is relative to fcc Sr (ferromagnetic in r²SCAN, unlike the real metal; the moments lower that metal by about 8 meV per Sr atom), fcc Au and hcp Zn.", "Our list of phases has no other structure of this formula, so none was compared."], "structure": {"cell": {"a": 7.734, "b": 4.162, "c": 8.947, "beta": 93.08}, "sites": [["Sr", "2m", 0.2131, 0, 0.3523], ["Sr", "2m", 0.2706, 0, 0.8687], ["Au", "1b", 0, 0.5, 0], ["Au", "2n", 0.1126, 0.5, 0.6248], ["Au", "2n", 0.3831, 0.5, 0.1247], ["Zn", "2n", 0.4405, 0.5, 0.6243]], "relaxed_in": "r²SCAN", "before_relaxation": {"source": "a calculated one from the Alexandria database", "space_group": "P2/m", "cell": {"a": 7.891, "b": 4.14, "c": 9.067, "beta": 92.9}, "sites": [["Sr", "2m", 0.2133, 0, 0.3529], ["Sr", "2m", 0.2704, 0, 0.8694], ["Au", "1b", 0, 0.5, 0], ["Au", "2n", 0.109, 0.5, 0.6277], ["Au", "2n", 0.3866, 0.5, 0.1261], ["Zn", "2n", 0.437, 0.5, 0.623]]}}, "values": {"formation_energy_eV_per_atom": -0.656, "energy_above_hull_meV_per_atom": 58, "cohesive_energy_eV_per_atom": 3.13, "band_gap_eV": 0.0, "states_at_fermi_level_per_eV_per_atom": 0.43, "unenhanced_sommerfeld_coefficient_mJ_per_K2_per_mol_of_atoms": 1.01, "density_g_per_cm3": 8.46, "volume_Å3_per_atom": 26.15, "magnetic_order": "none", "formation_energy_with_spin_orbit_eV_per_atom": -0.65, "band_gap_with_spin_orbit_eV": 0.0, "states_at_fermi_level_with_spin_orbit_per_eV_per_atom": 0.44, "dimensions_of_bonding": 3, "is_polar": false, "nearest_neighbours_Å": {"Zn–Zn": 2.45, "Au–Zn": 2.54, "Au–Au": 2.76, "Sr–Au": 3.18}, "neighbours": {"Sr1": "8 Au (6 at 3.24 to 3.33 and 2 at 4.05 Å) and 4 Zn (2 at 3.39 and 2 at 3.59 Å)", "Sr2": "8 Au at 3.18 to 3.39 Å and 2 Zn at 3.34 Å", "Au1": "4 Au (2 at 3.11 and 2 at 3.51 Å) and 8 Sr (4 at 3.22 and 4 at 4.05 Å)", "Au2": "1 Zn at 2.54 Å, 2 Au at 2.76 and 3.51 Å and 6 Sr (2 at 3.21, 2 at 3.28 and 2 at 3.33 Å)", "Au3": "1 Zn at 2.56 Å, 2 Au at 2.95 and 3.11 Å and 6 Sr (2 at 3.18, 2 at 3.24 and 2 at 3.39 Å)", "Zn": "1 Zn at 2.45 Å, 2 Au at 2.54 and 2.56 Å and 6 Sr (2 at 3.34, 2 at 3.39 and 2 at 3.59 Å)"}, "lowest_mixture_of_other_formulas": [{"formula": "Sr3Au4Zn2", "space_group": "C2/m", "share_of_atoms": 0.818, "formation_energy_eV_per_atom": -0.69, "structure_is_from": "OQMD"}, {"formula": "SrAu", "space_group": "P2_1/m", "share_of_atoms": 0.182, "formation_energy_eV_per_atom": -0.822, "structure_is_from": "the Materials Project"}], "energy_above_that_mixture_meV_per_atom": 58}, "notes_on_the_results": {"notes": ["No lower state came from starting with parallel spins."]}, "run_times": {"relaxation_and_ground_state": ["The learned potential PET-MAD, first guess at the structure, which DFT may not use (11 atoms): 15 s on 4 vCPUs (AMD EPYC).", "r²SCAN single point, 2 runs (11 atoms): 24 s (108 k-points, light settings) and 33 s (36 k-points, spin-polarised) on 4 vCPUs (Intel Xeon).", "r²SCAN single point, 3 runs (11 atoms): from 11 s to 16 s (both of those: 108 k-points, spin-polarised, light settings) on 16 vCPUs, summing to 43 s.", "r²SCAN relaxation, 2 runs (11 atoms, 5 steps): 19 s (140 k-points) and 22 s (320 k-points) on 16 vCPUs.", "r²SCAN single point with band energies (11 atoms, 168 k-points, bands at 243 k-points): 16 s on 16 vCPUs (AMD EPYC).", "r²SCAN single point with density of states (11 atoms, 72 k-points, 576-point k-mesh for the density of states): 9 s on 16 vCPUs (AMD EPYC).", "r²SCAN+SOC single point with density of states (11 atoms, 72 k-points, 576-point k-mesh for the density of states): 2.0 min on 16 vCPUs (Intel Xeon).", "Together these used 66 vCPU-minutes."]}}